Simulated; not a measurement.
{"conductor": "RuAl (CsCl type)", "boundary": "Σ59 (7-13)[11-2] symmetric tilt boundary", "disorientation_deg": 46.0, "series": ["The resistance of grain boundaries in RuAl (CsCl type): symmetric tilt about [11-2]", "The resistance of the Σ59 (7-13)[11-2] symmetric tilt boundary in cubic conductors"], "method": "Landauer transmission at zero bias between two semi-infinite perfect crystals, from plane-wave PAW DFT in our DFT code, in r²SCAN, PBEsol and LDA, all on one structure. The junction's potential comes from a slab of 244 atoms, with about 15 Å or more of each crystal, k-points that span 57 Å or more, Fermi–Dirac occupations at 300 K and no search for lower electronic states. Each crystal's potential comes from a bulk run of its own. The plane waves fade out smoothly around 450 eV in r²SCAN, 360 eV in PBEsol and 450 eV in LDA. The conductance per area, G, is averaged over the electrons' energies at 300 K, with the atoms at rest, and is summed over 316 inequivalent k-points in r²SCAN, which the program refined. With G₁ and G₂ the perfect crystals' ballistic conductances, the specific resistance is 1/G − (1/G₁ + 1/G₂)/2, a formula that takes the arriving electrons' directions to be randomised. G is both spins' sum, as if they mixed freely in the crystals. 1 fΩ m² is 10⁻¹⁵ Ω m². In r²SCAN, PBEsol and LDA we left out the program's second self-consistent run, at 300 K and on refined k-points.", "structure_found_by": "The clean boundary is flat, ordered and at 0 K. 2,200 trials on interatomic potentials, ranked by the learned potential PET-MAD, proposed its forms, at the crystal's own composition. r²SCAN relaxed the best in a periodic bicrystal, whose boundaries are about 12 Å apart, and this is the lowest that ended soundly, or the simplest that ties with it. It was then set between two perfect crystals at r²SCAN's lattice, which were held at the offset of that bicrystal's grains, and r²SCAN relaxed the 18 Å between them again, in a slab with about 7 Å or more of each.", "tests": "On 15 ordered grain boundaries in 11 conductors, 25 Å of each crystal in the slab changed the resistance by at most 0.5%. Relaxing a region about 10 Å thicker around each of those boundaries changed its resistance by at most 2%. As a second code, SIESTA with TBtrans repeated 200 of our smaller ordered boundaries in PBEsol, on the same structures and by the same formula. Of those, 95 had a guest, and 183 were drawn at random. It gave no result on 2 more. Our DFT code's whole resistance differed from SIESTA's by a median 1.3%, and by at most 20%.", "lab_check": "We found no usable measurement of the resistance of a boundary or fault in such a compound. On elemental metals' clean boundaries this method missed its lab check, as in earlier studies, since real polycrystals resisted up to several times as much.", "doubts": ["Some of these results are doubtful; see the notes after them."], "results": {"r²SCAN": {"specific_resistance_fOhm_m2": 1.13, "conductance_per_fOhm_m2": 0.5321, "perfect_crystal's_ballistic_conductance_per_fOhm_m2": 1.33, "percent_of_channels_reflected": 60.0, "specific_resistance_by_spin_fOhm_m2": {"up": 2.15, "down": 2.37}, "program's_estimate_of_the_k_sum's_error_in_the_conductance_percent": 0.8}, "PBEsol": {"specific_resistance_fOhm_m2": 1.01, "conductance_per_fOhm_m2": 0.5686, "perfect_crystal's_ballistic_conductance_per_fOhm_m2": 1.33, "percent_of_channels_reflected": 57.4, "specific_resistance_by_spin_fOhm_m2": {"up": 2.02, "down": 2.02}, "program's_estimate_of_the_k_sum's_error_in_the_conductance_percent": 0.8}, "LDA": {"specific_resistance_fOhm_m2": 1.0, "conductance_per_fOhm_m2": 0.5715, "perfect_crystal's_ballistic_conductance_per_fOhm_m2": 1.34, "percent_of_channels_reflected": 57.2, "specific_resistance_by_spin_fOhm_m2": {"up": 2.0, "down": 2.0}, "program's_estimate_of_the_k_sum's_error_in_the_conductance_percent": 0.8}}, "range_across_methods_as_percent_of_their_mean": 12.2, "resistivity_that_one_such_boundary_across_a_line_every_10_nm_would_add_uOhm_cm": {"r²SCAN": 11.3, "PBEsol": 10.1, "LDA": 10.0}, "copper_calculated_likewise": {"boundary": "Σ5 (210)[001] symmetric tilt boundary", "specific_resistance_fOhm_m2": {"r²SCAN": 0.142, "PBEsol": 0.14, "LAK": 0.146}, "this_boundary's_over_that": {"r²SCAN": 8.0, "PBEsol": 7.2}}, "the_boundary": {"about": "In r²SCAN, for the clean boundary in the periodic bicrystal. A bond joins unlike atoms within 3.23 Å. An atom is disturbed if its neighbours lie, as a root mean square, over a tenth of the shortest bond from their places in either grain. The grains are distorted even in their middles, so the bicrystal's two boundaries interact. ", "lattice_constants_A": [2.983, 2.983, 2.983], "energy_J_m2": 1.746, "excess_volume_A3_per_A2": 0.31, "repeat's_area_A2": 68.4, "the_boundary's_plane_is": "no mirror or glide plane", "disturbed_atoms_per_nm2": 38.0, "net_bonds_missing_per_nm2": 11.7, "shortest_distances_A": {"bicrystal": {"Al–Al": 2.55, "Al–Ru": 2.38, "Ru–Ru": 2.3}, "bulk": {"Al–Al": 2.98, "Al–Ru": 2.58, "Ru–Ru": 2.98}}}, "its_electrons": {"method": "r²SCAN", "percent_reflected_at_0.15_eV_below_the_Fermi_level_at_it_and_0.15_eV_above": [59, 60, 60], "least_and_most_moment_muB": {"Al": [0.0, 0.0], "Ru": [-0.02, 0.57]}}, "structure": {"repeat_in_the_plane_A": [[7.3069, 0.0, 0.0], [1.2178, 9.3542, 0.0]], "lower_crystal": {"fills_the_heights_below_A": 3.117, "vectors_A": [[7.3069, 0.0, 0.0], [1.2178, 9.3542, 0.0], [-1.2178, -2.6953, 0.3884]], "atoms_A": [["Ru", 3.594, 1.385, 4.185], ["Al", 3.594, 3.288, 5.933]]}, "atoms_between_A": [["Al", 2.375, 3.444, 3.213], ["Ru", 6.029, 6.781, 3.396], ["Al", 1.156, 0.751, 3.607], ["Ru", 4.809, 4.081, 3.788], ["Al", 1.157, 7.417, 4.0], ["Ru", 3.591, 1.383, 4.184], ["Al", 7.255, 4.723, 4.361], ["Ru", 3.591, 8.045, 4.578], ["Al", 6.026, 2.012, 4.77], ["Ru", 2.374, 5.347, 4.965], ["Al", 6.035, 8.676, 5.162], ["Ru", 1.162, 2.659, 5.364], ["Al", 4.823, 5.991, 5.519], ["Ru", 8.472, 9.324, 5.753], ["Al", 3.599, 3.279, 5.928], ["Ru", 7.248, 6.608, 6.132], ["Al", 2.382, 0.59, 6.328], ["Ru", 6.058, 3.936, 6.478], ["Al", 2.357, 7.259, 6.726], ["Ru", 4.805, 1.223, 6.904], ["Al", 1.154, 4.553, 7.125], ["Ru", 4.806, 7.866, 7.295], ["Al", 7.24, 1.888, 7.511], ["Ru", 3.601, 5.202, 7.627], ["Al", 7.234, 8.524, 7.862], ["Ru", 2.39, 2.483, 8.127], ["Al", 6.018, 5.808, 8.291], ["Ru", 2.367, 9.178, 8.482], ["Al", 4.892, 3.175, 8.531], ["Ru", 1.102, 6.462, 8.87], ["Al", 3.555, 0.328, 9.034], ["Ru", 7.277, 3.762, 9.359], ["Al", 3.54, 7.082, 9.392], ["Ru", 5.954, 1.097, 9.639], ["Al", 2.389, 4.541, 9.703], ["Ru", 6.033, 7.758, 10.05], ["Al", 1.065, 1.606, 10.248], ["Ru", 4.778, 4.924, 10.359], ["Al", 1.178, 8.332, 10.453], ["Ru", 3.514, 2.367, 10.533], ["Al", 7.096, 5.742, 11.207], ["Al", 6.049, 2.938, 11.525], ["Ru", 3.499, 9.088, 11.658], ["Al", 4.815, 0.335, 11.72], ["Ru", 2.263, 6.292, 11.741], ["Al", 4.619, 6.878, 11.748], ["Ru", 1.244, 3.689, 11.809], ["Ru", 3.705, 2.581, 12.811], ["Al", 1.306, 8.402, 13.021], ["Ru", 5.051, 4.88, 13.143], ["Al", 1.294, 1.626, 13.218], ["Ru", 6.167, 7.776, 13.347], ["Ru", 6.101, 1.236, 13.716], ["Al", 2.545, 4.625, 13.757], ["Ru", 7.248, 3.941, 13.893], ["Al", 3.659, 7.152, 14.095], ["Al", 3.708, 0.458, 14.341], ["Ru", 1.219, 6.517, 14.592], ["Ru", 2.491, 9.251, 14.97], ["Al", 4.937, 3.177, 14.987], ["Al", 6.128, 5.958, 15.243], ["Ru", 2.471, 2.558, 15.328], ["Al", 7.352, 8.62, 15.541], ["Ru", 3.723, 5.27, 15.819], ["Al", 7.345, 1.983, 15.902], ["Ru", 4.926, 7.99, 16.129], ["Al", 1.262, 4.62, 16.315], ["Ru", 4.931, 1.281, 16.54], ["Al", 2.482, 7.332, 16.714], ["Ru", 6.172, 4.018, 16.957], ["Al", 2.496, 0.684, 17.118], ["Ru", 7.384, 6.701, 17.326], ["Al", 3.704, 3.348, 17.516], ["Ru", 0.062, 0.051, 17.677], ["Al", 4.945, 6.092, 17.914], ["Ru", 1.272, 2.737, 18.073], ["Al", 6.155, 8.75, 18.288], ["Ru", 2.497, 5.432, 18.474], ["Al", 6.149, 2.092, 18.671], ["Ru", 3.711, 8.13, 18.858], ["Al", 7.377, 4.803, 19.077], ["Ru", 3.715, 1.463, 19.254], ["Al", 1.282, 7.505, 19.447], ["Ru", 4.931, 4.162, 19.639], ["Al", 1.273, 0.833, 19.83], ["Ru", 6.149, 6.862, 20.045], ["Al", 2.494, 3.526, 20.22], ["Ru", 6.147, 0.202, 20.426], ["Al", 3.713, 6.225, 20.61], ["Ru", 7.364, 2.894, 20.816]], "upper_crystal": {"fills_the_heights_above_A": 20.904, "vectors_A": [[-7.3069, 0.0, 0.0], [-1.2178, -9.3542, 0.0], [1.2178, 2.6953, 0.3884]], "atoms_A": [["Ru", 4.931, 7.969, 16.147], ["Al", 4.931, 6.066, 17.895]]}}, "notes_on_the_results": {"doubts": ["In PBEsol and LDA: the program warned of lost moment."]}, "run_times": ["r²SCAN relaxation between two leads, in our DFT code (162 atoms): 566 s on 32 vCPUs (AMD EPYC).", "r²SCAN transmission in our DFT code (244 atoms): 920 s on one H100.", "PBEsol transmission in our DFT code (244 atoms): 783 s on one H100.", "LDA transmission in our DFT code (244 atoms): 838 s on one H100."]}